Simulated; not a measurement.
{"formula": "Sr2InSn", "space_group": "P2_1/m", "property": "orbital make-up of the electronic states", "method": {"name": "r²SCAN, with Löwdin's projections of the states", "program": "our DFT code", "known_error": "In our tests on 61 crystals, our DFT code and VASP agreed within 0.05 eV on a centre and 1 point on a share nine times in ten, but another choice of orbitals often changes a share by 10 to 60% of itself, and typically moves a centre by 0.1 eV, or by 0.3 for an early metal's d and 0.7 for a metal's p."}, "notes": ["Our DFT code projects the states on free atoms' orbitals, made orthogonal by Löwdin's method, and our own script averages over energy, so counts and shares are approximate.", "A shell's centre is the mean energy of the middle 80% of its filled states, over all its element's atoms, and its marks are the means around their 10% and 90% points. Its count includes its share of the bonds, so a formally empty shell has one too.", "Energies are from the Fermi level, and states are counted down to −17 eV. A shell may have gaps between its marks, so its centre is a mean and needn't be a level. Weight in a distant band can pull a mark far out, and the centre too.", "Densities of states are of both spins, and are converged to about 5%, except beside narrow peaks and in dips. Those at the Fermi level are averaged over about 0.1 eV, so beside a steep edge they take in its tail.", "The rest of the states lies in shells that aren't named, such as most elements' outer s, or in no orbital, as between the atoms. Most metals' empty p shells aren't projected on, so their neighbours' counts and shares take in part of that weight.", "The empty d shell of Sr is projected on for the shares, and not for the counts.", "The d shell of Sr is wide enough to take in part of the neighbours' states, so its weight at the Fermi level can be too high.", "These states are calculated without spin–orbit coupling, which would split In 5p and Sn 5p."], "values": {"filled_shells": {"In 5s": {"electrons_per_atom": 1.5, "centre_eV": -5.04, "lower_mark_eV": -7.7, "upper_mark_eV": -2.2}, "In 5p": {"electrons_per_atom": 2.8, "centre_eV": -1.28, "lower_mark_eV": -4.8, "upper_mark_eV": -0.2}, "Sn 5s": {"electrons_per_atom": 1.5, "centre_eV": -6.93, "lower_mark_eV": -8.0, "upper_mark_eV": -3.9}, "Sn 5p": {"electrons_per_atom": 3.6, "centre_eV": -1.54, "lower_mark_eV": -4.1, "upper_mark_eV": -0.6}}, "states_at_the_fermi_level_per_eV_per_atom": 0.45, "mean_states_per_eV_per_atom_in_ranges_from_the_fermi_level": {"−1.5 to 0 eV": 0.74, "−0.3 to 0 eV": 0.8, "0 to 0.3 eV": 0.3, "0 to 1.5 eV": 0.47}, "shares_at_the_fermi_level_percent": {"Sr 4d": 43, "In 5p": 39, "Sn 5p": 14, "In 5s": 1, "the rest": 4}, "states_at_the_fermi_level_per_eV_per_atom_of_its_element": {"Sr 4d": 0.39, "In 5s": 0.01, "In 5p": 0.71, "Sn 5s": 0.006, "Sn 5p": 0.25}}, "structure": {"cell": {"a": 6.638, "b": 4.674, "c": 9.649, "beta": 107.77}, "sites": [["Sr", "2e", 0.2044, 0.25, 0.4285], ["Sr", "2e", 0.7123, 0.25, 0.9327], ["In", "2e", 0.6341, 0.25, 0.2875], ["Sn", "2e", 0.1438, 0.25, 0.7864]], "relaxed_in": "r²SCAN", "starting_structure": "a calculated one from the Alexandria database"}, "ground_state": {"method": "r²SCAN", "program": "our DFT code", "energy_above_hull_meV_per_atom": 11, "magnetic_order": "none"}, "notes_on_the_results": {"notes": ["Within 1.5 eV of the Fermi level the density of states, per eV and atom and averaged over about 0.1 eV, is highest (1.13) at −0.95 eV. It stays above half of that from −1.83 to −0.58 eV, which reaches beyond those 1.5 eV. Within 1.5 eV of the Fermi level it is lowest (0.23) at +0.35 eV."]}, "run_times": {"this_property": ["Our DFT code, r²SCAN single point with density of states, 2 runs (8 atoms, 192 k-points, 1,078-point k-mesh for the density of states): 44 to 46 s each on 16 vCPUs (AMD EPYC).", "Of these, the runs added for the analysis of the shells (methods run: r²SCAN) used 12 vCPU-minutes.", "Of these, the runs added for the analysis of the Fermi level (methods run: r²SCAN) used 12 vCPU-minutes.", "A calculation may also rest on runs that weren't added for it."]}}